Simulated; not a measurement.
{"formula": "K2Pt(CN)4Br2", "space_group": "P2_1/c", "property": "band gap", "method": {"name": "HSE06, without phonons or spin–orbit coupling, but for the values that name the coupling", "program": "dft", "known_error": "In our tests on nine compounds of Pd, Pt or Ir without moments, none an oxide, fluoride or chloride, HSE06 missed the measured gap by 0.3 eV on average, either way."}, "notes": ["The change that spin–orbit coupling makes to the gap is from HSE06 made self-consistent with it.", "Coordinates of k are in the reciprocal axes of the conventional cell."], "values": {"band_gap_eV": 3.19, "gap_type": "direct", "valence_top_at": "Γ", "conduction_bottom_at": "Γ", "least_direct_gap_eV": 3.19, "band_gap_with_spin_orbit_eV": 3.15, "least_direct_gap_with_spin_orbit_eV": 3.15}, "structure": {"cell": {"a": 7.207, "b": 8.979, "c": 8.679, "beta": 106.76}, "sites": [["K", "4e", 0.4986, 0.2239, 0.6225], ["Pt", "2a", 0, 0, 0], ["C", "4e", 0.1959, 0.0468, 0.2099], ["C", "4e", 0.204, 0.0382, 0.8892], ["N", "4e", 0.3167, 0.073, 0.3275], ["N", "4e", 0.3284, 0.0606, 0.8324], ["Br", "4e", 0.1036, 0.7322, 0.0334]], "relaxed_in": "r²SCAN", "starting_structure": "a measured one from the Crystallography Open Database"}, "ground_state": {"method": "r²SCAN", "program": "dft", "energy_above_hull_meV_per_atom": 335, "band_gap_eV": 2.25, "band_gap_with_spin_orbit_eV": 2.21, "magnetic_order": "none"}, "notes_on_the_results": {"notes": ["The valence bands are as high at the zone-boundary point k = (0.5, 0, 0), to within 0.01 eV."]}, "run_times": {"this_property": ["HSE06 single point with band energies (26 atoms, 20 k-points, bands at 7 k-points): 29 s on 32 vCPUs (Intel Xeon).", "HSE06 single point (26 atoms, 8 k-points): 11 s on 16 vCPUs (AMD EPYC).", "HSE06+SOC single point (26 atoms, 8 k-points): 2.6 min on 16 vCPUs (Intel Xeon).", "Together these used 60 vCPU-minutes."]}}